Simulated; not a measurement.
{"formula": "Ba2CaBi2", "space_group": "Cmc2_1", "property": "dielectric response", "method": {"name": "r²SCAN perturbation theory for the field, and r²SCAN+rVV10 finite displacements for the vibrations, at 0 K", "program": "dft", "known_error": "In our tests against measurements, in r²SCAN, electronic permittivities of main-group and closed-shell compounds were typically 4% too high (65 crystals), and static ones under 20 were 4% off (85, mostly measured at room temperature)."}, "notes": ["In our tests on crystals that have gaps under 1.5 eV and no Pb or Bi, the electronic permittivity was up to 40% off.", "The indices and the reflectance, at normal incidence, hold well below the gap and above the vibrations, and the polarisability is by Clausius and Mossotti's relation. A single permittivity is a mean over directions, and the single index and the reflectance follow from the mean electronic permittivity. The principal indices are listed lowest first, and the birefringence is their spread.", "Tensors have x along a and y in the plane of a and b, and a Born tensor is that of the atom at its site's listed position, with a row for each direction of the field. An element's sites are numbered in the structure's order.", "The listed frequencies are harmonic, at Γ and transverse, with each degenerate set given once. Stability away from Γ wasn't calculated.", "The static permittivity is for a cell that keeps its shape, so it leaves out any part from a piezoelectric strain.", "The remaining notes are on the crystal's structure and ground state.", "Without spin–orbit coupling, the gap in r²SCAN+rVV10 of a compound of Pb, Bi or Po can be far wider than the real one, as it is in PbTe and Bi₂Te₃.", "With spin–orbit coupling a gap in r²SCAN+rVV10 is usually too narrow, so it needn't be nearer the real one than the gap without."], "caution": "Some of these results are doubtful; see the notes after them.", "values": {"static_permittivity": 14.9, "electronic_permittivity": 8.47, "ionic_permittivity": 6.46, "refractive_index": 2.91, "principal_refractive_indices": [2.874, 2.915, 2.939], "birefringence": 0.065, "reflectance_below_the_gap": 0.239, "electronic_polarisability_Å3_per_formula_unit": 36.9, "static_permittivity_tensor": [[15.3, 0, 0], [0, 14.4, 0], [0, 0, 15.1]], "electronic_permittivity_tensor": [[8.64, 0, 0], [0, 8.26, 0], [0, 0, 8.5]], "born_charges_e": [{"site": "Ba1", "mean": 2.2, "tensor": [[2.46, 0, 0], [0, 1.65, -0.12], [0, -0.09, 2.48]]}, {"site": "Ba2", "mean": 2.44, "tensor": [[2.49, 0, 0], [0, 2.82, -0.41], [0, -0.41, 2.0]]}, {"site": "Ca", "mean": 1.58, "tensor": [[1.64, 0, 0], [0, 1.5, -0.02], [0, -0.02, 1.59]]}, {"site": "Bi1", "mean": -3.04, "tensor": [[-3.12, 0, 0], [0, -3.15, -0.11], [0, -0.11, -2.86]]}, {"site": "Bi2", "mean": -3.17, "tensor": [[-3.47, 0, 0], [0, -2.82, 0.43], [0, 0.17, -3.21]]}], "infrared_active_frequencies_cm-1": [38, 46, 50, 53, 56, 62, 66, 70, 72, 78, 78, 85, 86, 86, 88, 92, 96, 146, 154, 180, 182, 196], "permittivity_that_each_adds": [0.19, 0.0, 0.28, 0.16, 0.32, 0.33, 0.21, 0.03, 0.01, 0.04, 0.01, 1.75, 0.43, 0.91, 0.85, 0.4, 0.01, 0.19, 0.02, 0.11, 0.04, 0.17], "other_optical_frequencies_cm-1": [47, 60, 67, 72, 196], "highest_polar_longitudinal_frequency_cm-1": 203}, "structure": {"cell": {"a": 5.169, "b": 19.292, "c": 8.694}, "sites": [["Ba", "4a", 0, 0.0361, 0], ["Ba", "4a", 0, 0.2018, 0.3338], ["Ca", "4a", 0, 0.404, 0.1521], ["Bi", "4a", 0, 0.1762, 0.7428], ["Bi", "4a", 0, 0.438, 0.7903]], "relaxed_in": "r²SCAN+rVV10", "starting_structure": "a calculated one from the Alexandria database"}, "ground_state": {"method": "r²SCAN+rVV10", "program": "dft", "energy_above_hull_meV_per_atom": 1, "magnetic_order": "none"}, "notes_on_the_results": {"notes": ["The least direct gap is only 1.21 eV in r²SCAN+rVV10, whose gaps are usually too narrow, and spin–orbit coupling is left out, so the electronic permittivity and the figures that follow from it may be far off.", "Of the 6.46 that the ions add to the mean permittivity, 1.75 comes from the vibration at 85 cm⁻¹ (kinetic energy 64% Ba and 36% Bi), 0.91 from that at 86 cm⁻¹ (63% Ba and 37% Bi) and 0.85 from that at 88 cm⁻¹ (61% Ba and 36% Bi). The lowest vibration that adds 0.1 or more is at 38 cm⁻¹ (73% Bi and 25% Ba), and adds 0.19. The polar vibrations' mean frequency, weighted by what each adds and taken over inverse squares, is 75 cm⁻¹.", "The lowest optical vibration's kinetic energy is 73% Bi and 25% Ba, and the highest one's 90% Ca."]}, "run_times": {"this_property": ["r²SCAN+rVV10 finite-difference Γ-point phonons with their ground state (10 atoms, 48 k-points): 84 s on 16 vCPUs (AMD EPYC).", "r²SCAN DFPT permittivity and Born charges with their ground state (10 atoms, 48 k-points, 324-point k-mesh for the density and further k-points of its own for the field's response): 1.9 min on 16 vCPUs (AMD EPYC).", "Together these used 53 vCPU-minutes."]}}